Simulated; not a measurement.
{"formula": "Cs2HgSe2", "space_group": "Pbam", "property": "relaxed structure and ground state", "method": {"name": "BEEF-vdW", "program": "VASP 6.6.1", "in_general": "The crystal is relaxed with density functional theory in VASP, a plane-wave PAW code, using BEEF-vdW, a nonlocal van der Waals functional that was trained on molecules, solids and surfaces, with spin. DFT starts from a learned potential's guess (PET-MAD or PET-OMat) where that lies near the starting structure, and from the starting structure too where the guess goes far. A few collinear magnetic orders are tried wherever a moment survives, and the relaxation keeps the starting symmetry unless such an order lowers it. All this is at 0 K, for perfectly ordered crystals, without zero-point energy, spin–orbit coupling or a Hubbard U. VASP gives the energies, forces and stresses, and our own optimiser moves the atoms and the cell, with the stress corrected for the finite cutoff."}, "structure": {"cell": {"a": 8.553, "b": 10.722, "c": 4.924}, "sites": [["Cs", "4g", 0.114, 0.3326, 0], ["Hg", "2b", 0, 0, 0.5], ["Se", "4h", 0.2339, 0.5936, 0.5]], "relaxed_in": "BEEF-vdW", "starting_structure": "a measured one from the Crystallography Open Database", "before_relaxation": {"space_group": "Pbam", "cell": {"a": 8.185, "b": 10.33, "c": 4.711}, "sites": [["Cs", "4g", 0.1078, 0.3331, 0], ["Hg", "2b", 0, 0, 0.5], ["Se", "4h", 0.2302, 0.5944, 0.5]]}}, "values": {"volume_Å3_per_atom": 45.15, "density_g_per_cm3": 4.59, "formation_energy_eV_per_atom": -0.897, "band_gap_eV": 1.77, "least_direct_gap_eV": 1.78, "magnetic_order": "none"}, "measured": ["Measured at 100 K: a = 8.185 Å, b = 10.330 Å and c = 4.711 Å (Donsbach and Dehnen, Inorganic Chemistry Frontiers, 2016; COD 4349600). The relaxed volume is 13.4% larger. In the measured cell, the relaxed fractional coordinates put every atom within 0.06 Å of its measured place."], "notes_on_the_results": {"notes": ["Relaxed Cs₂HgSe₂: space group Pbam, 10 atoms in the primitive cell, 45.15 Å³ per atom, 4.59 g/cm³", "Neighbours: Cs has 6 Se (2 at 3.78, 2 at 3.87 and 2 at 3.94 Å) [CsSe₆ trigonal prism]. Hg has 2 Se at 2.49 Å (180° apart). Se has 1 Hg at 2.49 Å and 6 Cs (2 at 3.78, 2 at 3.87 and 2 at 3.94 Å).", "Formation energy: −0.897 eV per atom, from bcc Cs (space group Im-3m), fcc Hg (space group Fm-3m, not its usual form; BEEF-vdW hardly binds mercury, so this is a much expanded insulator, and not the metal) and trigonal Se (space group P3_121).", "Magnetism: no moments survive from a start with parallel spins.", "Band gap (BEEF-vdW): 1.77 eV, indirect, from the zone-boundary point k = (0.5, 0, 0) to Γ. The least direct gap is 1.78 eV, at Γ. Here k is in the reciprocal axes of the conventional cell."]}, "run_times": {"this_calculation": ["VASP, BEEF-vdW single point (10 atoms, 12 k-points, spin-polarised, light settings): 79 s on 16 vCPUs (AMD EPYC).", "The learned potential PET-OMat, finite-difference Hessian to precondition DFT's relaxation, 2 runs (10 atoms): 8 to 11 s each on 4 vCPUs (AMD EPYC).", "VASP, BEEF-vdW relaxation, 2 runs (10 atoms): 4.3 min (12 k-points, 4 steps) and 5.3 min (54 k-points, 3 steps) on 16 vCPUs (AMD EPYC).", "VASP, BEEF-vdW single point with band energies (10 atoms, 24 k-points, bands at 66 k-points): 3.2 min on 16 vCPUs (Intel Xeon).", "Together these used 3.8 vCPU-hours."]}}